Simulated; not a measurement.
{"material": "amorphous Ta₇₅Hf₇Te₁₈ oxide", "family": "optical oxide films and glasses", "design": {"base": "Ta", "second": "Hf", "second_percent": 7, "third": "Te", "third_percent": 18, "fourth": null, "fourth_percent": 0}, "nominal_atomic_percent": {"Hf": 2.07, "O": 70.37, "Ta": 22.22, "Te": 5.33}, "method": "One cell of this glass, which learned potentials quenched from the melt and DFT then relaxed. One cell's values scatter about the glass's. Springs kept the hot anions from pairing. So fast a quench leaves more disorder than a real glass has, and the composition may really crystallise or unmix. VASP then calculated the cells in r²SCAN+rVV10 at one k-point, without spin. A cell counts as relaxed if no force is over 0.15 eV/Å. A learned potential proposes how the ions follow a strain or a field, and directions in which it slides are pinned. That can leave one cell's modulus a fifth too high. The moduli are Voigt's averages, an upper bound. Neighbours are counted within 1.32 times the cation's usual distance to its three nearest anions, and their means are over the cations. The mean bond length averages each kind of bond's median. The formation energy is from the elements' crystals and molecules, whose runs had their own cutoff and k-meshes, with no correction. The electrons' responses are plain r²SCAN's. The spectrum is of independent electrons on a finer mesh, with the empty bands raised by HSE06's shift. Tauc's line is fitted where α is 30,000 to 200,000 per cm, and no gap is given where it ends well below the cells' lowest transitions. The index is at 633 nm, from ε∞ in a finite field, with that spectrum's dispersion.", "check_against_measurements": {"summary": "Against measurements on dense films and bulk glasses of oxides and oxynitrides, this method's mean error, and its root-mean-square error in a change, were: density 1% low and 5% (45 cases); Young's modulus 18% low and 21% (29 cases); index 1% high and 3% (34 cases); dielectric constant κ 3% low and 37% (76 cases); Tauc gap 13% low and 23% (31 cases, and 1 with no value). Over amorphous materials of all sorts, they were 1% high and 2% for 50 bond lengths, and 1% high and 13% for 53 coordination numbers. No formation energy or thermal conductivity was compared.", "properties": {"density": {"bar": "met", "least_change_taken_as_resolved": "12%"}, "Young's modulus": {"bar": "missed, with an error in a change of 21% (23% among films), against a bar of 11% and 64% for predicting no change", "least_change_taken_as_resolved": "26%"}, "refractive index": {"bar": "missed, with an error in a change of 4.1% among films, against a bar of 3.5% and 19% for predicting no change", "least_change_taken_as_resolved": "7%"}, "dielectric constant κ": {"bar": "missed, with an error in a change of 37% (45% among films), against a bar of 15% and 90% for predicting no change", "least_change_taken_as_resolved": "57%"}, "Tauc gap": {"bar": "missed, with an error in a change of 23%, against a bar of 9% and 39% for predicting no change", "least_change_taken_as_resolved": "26%"}, "mean bond length": {"bar": "missed, with an error in a change of 2.7% among films, against a bar of 2% and 22% for predicting no change", "least_change_taken_as_resolved": "4%"}, "mean coordination number": {"bar": "missed, with an error in a change of 13% (15% among films), against a bar of 10% and 69% for predicting no change", "least_change_taken_as_resolved": "17%"}}}, "atoms_in_the_cell": {"Hf": 2, "O": 71, "Ta": 22, "Te": 6}, "density_g_per_cm3": 7.647, "youngs_modulus_gpa": 84.113, "mean_coordination": 5.533, "mean_bond_length_angstrom": 2.003, "formation_energy_ev_per_atom": -2.708, "bulk_modulus_gpa": 65.853, "shear_modulus_gpa": 32.675, "failures": [], "structure_from_the_learned_potential": {"cubic_cell_side_angstrom": 11.132, "positions_angstrom": {"Hf": [[1.466, 7.605, 8.648], [10.941, 4.225, 7.317]], "O": [[1.644, 5.533, 8.014], [6.537, 9.722, 9.823], [1.728, 9.178, 3.452], [4.151, 1.973, 5.114], [9.97, 8.664, 2.787], [0.953, 1.751, 2.654], [2.292, 6.405, 10.277], [1.414, 4.02, 10.693], [4.39, 10.395, 8.711], [2.393, 6.571, 4.654], [6.024, 6.853, 3.309], [10.572, 2.241, 6.902], [3.037, 0.986, 7.377], [7.72, 6.938, 5.526], [0.666, 9.134, 0.586], [0.706, 0.729, 9.091], [8.792, 0.292, 6.622], [10.753, 8.478, 8.375], [1.465, 3.141, 8.065], [7.107, 1.739, 5.019], [9.674, 1.04, 3.967], [5.701, 6.542, 0.575], [10.958, 0.445, 0.236], [8.115, 0.957, 10.668], [3.285, 0.123, 3.682], [0.095, 4.203, 2.706], [8.365, 8.622, 7.853], [9.434, 10.678, 9.252], [9.247, 3.437, 4.189], [5.381, 10.041, 2.284], [0.896, 6.518, 2.179], [2.758, 10.542, 1.13], [6.578, 4.576, 5.42], [10.772, 6.685, 4.493], [5.54, 1.075, 7.399], [6.128, 5.019, 7.826], [4.248, 8.477, 4.227], [9.762, 6.095, 7.189], [6.299, 4.237, 2.142], [7.896, 5.756, 0.229], [8.119, 5.714, 8.816], [1.349, 7.976, 6.629], [3.197, 7.96, 1.67], [1.881, 9.403, 9.48], [8.858, 8.282, 10.553], [6.928, 3.595, 10.262], [9.683, 8.983, 5.534], [4.422, 5.249, 9.989], [3.895, 3.104, 8.821], [4.759, 6.559, 5.802], [7.802, 10.104, 1.381], [6.322, 7.256, 9.208], [2.902, 0.865, 10.214], [7.495, 8.929, 3.852], [8.743, 3.764, 6.712], [8.621, 6.299, 2.917], [3.614, 5.195, 1.602], [1.52, 1.687, 5.302], [5.575, 1.364, 10.472], [9.192, 2.687, 1.262], [3.345, 9.912, 6.067], [5.834, 10.384, 4.909], [4.22, 8.208, 10.344], [2.494, 3.919, 3.806], [10.228, 4.022, 9.365], [4.058, 2.505, 2.433], [5.762, 8.618, 6.788], [0.323, 10.743, 6.851], [0.504, 4.513, 5.511], [3.508, 7.719, 7.853], [10.905, 6.532, 9.874]], "Ta": [[5.089, 8.693, 8.712], [1.563, 10.708, 10.723], [9.251, 7.395, 8.916], [4.534, 0.4, 5.978], [4.338, 1.211, 9.035], [2.6, 4.45, 9.265], [9.253, 7.622, 4.235], [10.219, 2.593, 2.81], [5.986, 8.128, 4.956], [6.429, 5.578, 10.023], [3.029, 8.026, 5.922], [8.068, 10.013, 10.673], [1.162, 1.31, 7.135], [2.488, 1.867, 3.689], [0.599, 8.338, 2.228], [3.737, 6.763, 0.337], [7.037, 5.956, 1.995], [9.754, 9.934, 7.118], [7.939, 5.405, 6.838], [3.495, 9.677, 2.617], [8.806, 1.949, 5.433], [1.068, 5.385, 3.961]], "Te": [[6.939, 2.232, 0.4], [10.78, 4.897, 10.908], [10.135, 1.277, 9.87], [6.947, 10.666, 3.17], [4.958, 4.724, 6.305], [4.395, 4.255, 3.024]]}}, "structure_relaxed_by_dft": {"cubic_cell_side_angstrom": 11.065, "positions_angstrom": {"Hf": [[1.443, 7.582, 8.579], [10.85, 4.205, 7.287]], "O": [[1.585, 5.507, 7.971], [6.503, 9.666, 9.793], [1.758, 9.178, 3.51], [4.155, 2.07, 5.091], [10.022, 8.619, 2.78], [0.93, 1.677, 2.634], [2.255, 6.395, 10.212], [1.374, 4.026, 10.686], [4.385, 10.345, 8.653], [2.378, 6.532, 4.61], [5.989, 6.763, 3.295], [10.51, 2.209, 6.865], [3.064, 0.999, 7.312], [7.68, 6.894, 5.465], [0.625, 9.116, 0.565], [0.698, 0.738, 9.036], [8.722, 0.31, 6.664], [10.651, 8.397, 8.308], [1.454, 3.113, 8.049], [6.984, 1.638, 5.029], [9.558, 0.981, 3.954], [5.677, 6.487, 0.563], [10.834, 0.52, 0.216], [8.059, 0.972, 10.58], [3.391, 0.153, 3.73], [0.068, 4.136, 2.689], [8.284, 8.565, 7.795], [9.41, 10.587, 9.195], [9.14, 3.386, 4.16], [5.386, 9.998, 2.243], [0.877, 6.445, 2.158], [2.708, 10.549, 1.172], [6.499, 4.518, 5.39], [10.696, 6.589, 4.517], [5.561, 1.101, 7.372], [6.048, 5.005, 7.758], [4.233, 8.414, 4.16], [9.688, 6.026, 7.128], [6.287, 4.17, 2.136], [7.881, 5.688, 0.197], [8.067, 5.613, 8.74], [1.335, 7.974, 6.561], [3.041, 7.96, 1.65], [1.87, 9.374, 9.416], [8.809, 8.218, 10.52], [6.852, 3.546, 10.188], [9.597, 8.964, 5.473], [4.366, 5.247, 9.932], [3.892, 3.116, 8.77], [4.709, 6.521, 5.76], [7.821, 10.068, 1.398], [6.343, 7.225, 9.16], [2.883, 0.883, 10.156], [7.467, 8.85, 3.749], [8.662, 3.682, 6.68], [8.613, 6.267, 2.849], [3.613, 5.18, 1.614], [1.527, 1.694, 5.251], [5.531, 1.325, 10.459], [9.107, 2.692, 1.233], [3.4, 9.888, 6.032], [5.863, 10.265, 4.878], [4.218, 8.179, 10.315], [2.486, 3.885, 3.746], [10.157, 3.99, 9.342], [4.044, 2.494, 2.375], [5.735, 8.532, 6.749], [0.346, 10.666, 6.806], [0.532, 4.438, 5.494], [3.482, 7.68, 7.813], [10.803, 6.477, 9.836]], "Ta": [[5.079, 8.646, 8.663], [1.519, 10.677, 10.664], [9.135, 7.317, 8.873], [4.577, 0.464, 5.912], [4.323, 1.228, 8.984], [2.543, 4.419, 9.232], [9.225, 7.582, 4.179], [10.134, 2.533, 2.788], [5.98, 8.091, 4.913], [6.382, 5.518, 9.946], [3.029, 8.02, 5.873], [8.053, 9.958, 10.617], [1.176, 1.299, 7.084], [2.488, 1.856, 3.637], [0.721, 8.293, 2.207], [3.692, 6.739, 0.341], [7.013, 5.902, 1.97], [9.704, 9.855, 7.084], [7.853, 5.336, 6.764], [3.501, 9.655, 2.621], [8.698, 1.904, 5.427], [1.064, 5.335, 3.938]], "Te": [[6.887, 2.205, 0.415], [10.66, 4.876, 10.895], [10.04, 1.296, 9.741], [6.948, 10.615, 3.132], [4.861, 4.69, 6.253], [4.4, 4.221, 3.01]]}}, "run_times": ["melt and quench on the learned potential PET-MAD-S 1.6 (with VASP's single points, to correct its pressure), 6 runs (98 to 101 atoms): 4,058 to 4,763 s each on 4 vCPUs (Intel Xeon).", "r²SCAN+rVV10 relaxation in VASP, 6 runs (98 to 101 atoms): 464 to 2,000 s each on 16 vCPUs (AMD EPYC, Intel Xeon).", "r²SCAN response to a field in VASP, 4 runs (98 to 101 atoms): 1,971 to 2,709 s each on 16 vCPUs (AMD EPYC, Intel Xeon).", "r²SCAN+rVV10 force constants in VASP, 4 runs (98 to 101 atoms): 632 to 792 s each on 16 vCPUs (AMD EPYC, Intel Xeon).", "r²SCAN+rVV10 elastic constants in VASP, 6 runs (98 to 101 atoms): 850 to 2,066 s each on 16 vCPUs (AMD EPYC, Intel Xeon).", "HSE06 levels in VASP, 4 runs (98 to 101 atoms): 246 to 326 s each on 16 vCPUs (AMD EPYC, Intel Xeon).", "r²SCAN optical spectrum in VASP, 4 runs (98 to 101 atoms): 810 to 1,217 s each on 16 vCPUs (AMD EPYC)."]}